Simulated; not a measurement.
{"formula": "Fe4Co", "space_group": "I4/mmm", "property": "magnetic moments under pressure", "method": {"name": "r²SCAN, from cells of slightly less and more volume with the shape and atoms relaxed, at 0 K", "program": "dft", "known_error": "In our tests of r²SCAN on three strongly magnetic metals, the net moment's fall with pressure was within 12% of the measured one in two of them, but three times too small in YFe₂, and in 29 crystals whose d ln m/d ln V was 1 or more, another meta-GGA found no magnetic order in half, and typically differed by a factor of two in the rest."}, "notes": ["The remaining notes are on the crystal's structure and ground state.", "r²SCAN can give a metal moments that are too large, or that the real one lacks, and can choose the wrong order."], "structure": {"cell": {"a": 2.835, "c": 14.357}, "sites": [["Fe", "4e", 0, 0, 0.2003], ["Fe", "4e", 0, 0, 0.4022], ["Co", "2a", 0, 0, 0]], "relaxed_in": "r²SCAN", "starting_structure": "a calculated one from the Alexandria database"}, "values": {"log_moment_slope_with_log_volume": 0.44, "hydrostatic_bulk_modulus_GPa": 192}, "ground_state": {"method": "r²SCAN", "program": "dft", "energy_above_hull_meV_per_atom": 0, "magnetic_order": "ferromagnetic"}, "notes_on_the_results": {"notes": ["With 2% less and more volume (steps of 0.02 in ln V), and the shape and atoms relaxed, in the same magnetic order, the pressure changes by +4.04 and −3.62 GPa, which is a bulk modulus of 192 GPa. Each 1% of volume changes a by 0.31% and c by 0.38%.", "The integral of the spin density's size, which is 2.80 μB per atom, changes by −0.85% when squeezed and by +0.90% when stretched, so d ln m/d ln V is 0.44. The net moment changes by −0.073 and +0.081 μB per formula unit."]}, "run_times": {"this_property": ["r²SCAN relaxation in a fixed cell, 5 runs (5 atoms, 1,600 k-points, spin-polarised): from 10 s to 14 s (both of those: 3 steps) on 16 vCPUs (AMD EPYC), summing to 56 s."]}}